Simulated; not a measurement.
{"formula": "Mg5CoO6", "space_group": "C2/m", "property": "infrared spectrum", "method": {"name": "r²SCAN+U (U = 2.3 eV on Co), from the harmonic vibrations at Γ and the Born charges, with those charges from Berry phases, and with the electronic permittivity in HSE06", "program": "dft", "known_error": "In our tests of r²SCAN on 200 measured infrared and Raman lines of 41 crystals, half of the frequencies were within 1.6% and nine in ten within 7%, soft ones worst, but no intensity was compared with a measurement; none of those tests was on a magnet."}, "notes": ["By symmetry, the optical modes are 7Ag + 8Bg, seen in Raman spectra alone; and 7Au + 11Bu, seen in infrared spectra alone.", "Only a few kinds of bond are examined in naming a mode's motion, so it may also stretch others.", "The lines are at their harmonic, transverse frequencies. Stability away from Γ wasn't calculated. Intensities are areas, averaged over directions and for a mole of the formula as it's written. A relative one has the largest as 100, and is null where symmetry forbids the line. Brackets give the direction of the field that is absorbed. Only the main shares of the kinetic energy are given.", "The remaining notes are on the crystal's structure and ground state.", "In our tests on oxides, the gap in r²SCAN with a U missed measured ones by 0.5 eV on average, and was about as often too wide as too narrow.", "r²SCAN+U can choose the wrong magnetic order, or give one to a crystal that really has none."], "caution": "Some of these results are doubtful; see the notes after them.", "structure": {"cell": {"a": 5.159, "b": 8.944, "c": 5.165, "beta": 109.53}, "sites": [["Mg", "2a", 0, 0, 0], ["Mg", "4g", 0, 0.3346, 0], ["Mg", "4h", 0, 0.1674, 0.5], ["Co", "2d", 0, 0.5, 0.5], ["O", "4i", 0.2467, 0, 0.7537], ["O", "8j", 0.2473, 0.1688, 0.2478]], "relaxed_in": "r²SCAN+U (U = 2.3 eV on Co)", "starting_structure": "a calculated one from the Alexandria database"}, "values": {"infrared_active_lines": 18, "strongest_line_cm-1": 397, "its_intensity_km_per_mol": 2139, "total_intensity_km_per_mol": 7174, "highest_polar_longitudinal_frequency_cm-1": 700, "lines": [{"frequency_cm-1": 217, "symmetry": "Bu (⊥ b)", "relative_intensity": 2, "raman_active": false, "kinetic_energy": "Co 67%, Mg 27%"}, {"frequency_cm-1": 236, "symmetry": "Bu (⊥ b)", "relative_intensity": 0, "raman_active": false, "kinetic_energy": "Co 68%, Mg 27%"}, {"frequency_cm-1": 237, "symmetry": "Au (∥ b)", "relative_intensity": 0, "raman_active": false, "kinetic_energy": "Co 60%, Mg 36%"}, {"frequency_cm-1": 277, "symmetry": "Bu (⊥ b)", "relative_intensity": 0, "raman_active": false, "kinetic_energy": "Mg 95%"}, {"frequency_cm-1": 285, "symmetry": "Bg", "relative_intensity": null, "raman_active": true, "kinetic_energy": "Mg 91%"}, {"frequency_cm-1": 301, "symmetry": "Bg", "relative_intensity": null, "raman_active": true, "kinetic_energy": "Mg 98%"}, {"frequency_cm-1": 306, "symmetry": "Au (∥ b)", "relative_intensity": 0, "raman_active": false, "kinetic_energy": "Mg 84%"}, {"frequency_cm-1": 343, "symmetry": "Ag", "relative_intensity": null, "raman_active": true, "kinetic_energy": "O 53%, Mg 47%"}, {"frequency_cm-1": 346, "symmetry": "Bu (⊥ b)", "relative_intensity": 0, "raman_active": false, "kinetic_energy": "Mg 90%"}, {"frequency_cm-1": 351, "symmetry": "Bg", "relative_intensity": null, "raman_active": true, "kinetic_energy": "O 95%"}, {"frequency_cm-1": 357, "symmetry": "Ag", "relative_intensity": null, "raman_active": true, "kinetic_energy": "Mg 52%, O 48%"}, {"frequency_cm-1": 375, "symmetry": "Bg", "relative_intensity": null, "raman_active": true, "kinetic_energy": "Mg 99%"}, {"frequency_cm-1": 386, "symmetry": "Au (∥ b)", "relative_intensity": 41, "raman_active": false, "kinetic_energy": "Mg 68%, O 28%", "motion": "stretches Mg–O"}, {"frequency_cm-1": 387, "symmetry": "Bu (⊥ b)", "relative_intensity": 5, "raman_active": false, "kinetic_energy": "O 90%", "motion": "stretches Mg–O"}, {"frequency_cm-1": 387, "symmetry": "Bu (⊥ b)", "relative_intensity": 85, "raman_active": false, "kinetic_energy": "O 51%, Mg 46%", "motion": "stretches Mg–O"}, {"frequency_cm-1": 395, "symmetry": "Bg", "relative_intensity": null, "raman_active": true, "kinetic_energy": "O 91%", "motion": "stretches Mg–O"}, {"frequency_cm-1": 397, "symmetry": "Bu (⊥ b)", "relative_intensity": 100, "raman_active": false, "kinetic_energy": "O 59%, Mg 40%", "motion": "stretches Mg–O"}, {"frequency_cm-1": 403, "symmetry": "Ag", "relative_intensity": null, "raman_active": true, "kinetic_energy": "O 59%, Mg 41%", "motion": "stretches Mg–O"}, {"frequency_cm-1": 403, "symmetry": "Au (∥ b)", "relative_intensity": 58, "raman_active": false, "kinetic_energy": "Mg 58%, O 42%", "motion": "stretches Mg–O"}, {"frequency_cm-1": 407, "symmetry": "Au (∥ b)", "relative_intensity": 10, "raman_active": false, "kinetic_energy": "O 89%", "motion": "stretches Mg–O"}, {"frequency_cm-1": 407, "symmetry": "Bu (⊥ b)", "relative_intensity": 27, "raman_active": false, "kinetic_energy": "Mg 78%, O 17%"}, {"frequency_cm-1": 423, "symmetry": "Ag", "relative_intensity": null, "raman_active": true, "kinetic_energy": "Mg 57%, O 43%"}, {"frequency_cm-1": 432, "symmetry": "Bg", "relative_intensity": null, "raman_active": true, "kinetic_energy": "Mg 93%"}, {"frequency_cm-1": 462, "symmetry": "Bu (⊥ b)", "relative_intensity": 0, "raman_active": false, "kinetic_energy": "O 96%", "motion": "stretches Mg–O"}, {"frequency_cm-1": 474, "symmetry": "Bg", "relative_intensity": null, "raman_active": true, "kinetic_energy": "O 96%"}, {"frequency_cm-1": 494, "symmetry": "Bu (⊥ b)", "relative_intensity": 2, "raman_active": false, "kinetic_energy": "O 90%"}, {"frequency_cm-1": 497, "symmetry": "Bg", "relative_intensity": null, "raman_active": true, "kinetic_energy": "O 99%", "motion": "stretches Mg–O"}, {"frequency_cm-1": 509, "symmetry": "Au (∥ b)", "relative_intensity": 0, "raman_active": false, "kinetic_energy": "O 100%"}, {"frequency_cm-1": 512, "symmetry": "Ag", "relative_intensity": null, "raman_active": true, "kinetic_energy": "O 98%"}, {"frequency_cm-1": 520, "symmetry": "Bu (⊥ b)", "relative_intensity": 0, "raman_active": false, "kinetic_energy": "Mg 85%"}, {"frequency_cm-1": 526, "symmetry": "Au (∥ b)", "relative_intensity": 0, "raman_active": false, "kinetic_energy": "O 99%"}, {"frequency_cm-1": 528, "symmetry": "Ag", "relative_intensity": null, "raman_active": true, "kinetic_energy": "O 100%", "motion": "stretches Mg–O"}, {"frequency_cm-1": 578, "symmetry": "Ag", "relative_intensity": null, "raman_active": true, "kinetic_energy": "O 100%"}]}, "ground_state": {"method": "r²SCAN+U", "program": "dft", "energy_above_hull_meV_per_atom": 2, "magnetic_order": "antiferromagnetic"}, "notes_on_the_results": {"notes": ["Those differ slightly, which adds to the error of any difference between the runs, and can by itself fail a check.", "The field's k-mesh was a little too coarse. So HSE06's response is corrected by half of the change that PBEsol+U shows from that mesh to a converged one, since HSE06's electronic permittivity changed by about that share in our tests. Uncorrected, the mean electronic permittivity is 3.22. In our tests HSE06's electronic permittivity was 5% below the measured one in MnO, and 7 to 25% below PBEsol+U's in four oxides.", "The second strongest line, at 387 cm⁻¹, is 85% as strong as the strongest, so a small error could make them change places.", "The Born charges, as means over directions and each element's atoms, are 2.03 for Mg, 1.98 for Co and −2.02 for O."]}, "run_times": {"this_property": ["r²SCAN+U finite-difference Γ-point phonons with their ground state (24 atoms, 45 k-points, spin-polarised): 2.2 min on 16 vCPUs (AMD EPYC).", "r²SCAN+U single point with Berry-phase polarisation, 21 runs (24 atoms, 75 k-points, spin-polarised): 5 to 68 s each on 16 vCPUs, summing to 10 min.", "HSE06 single point (24 atoms, 12 k-points, spin-polarised): 2.5 min on 16 vCPUs (Intel Xeon).", "HSE06 DFPT permittivity and Born charges with their ground state (24 atoms, 12 k-points, spin-polarised): 8.3 min on 16 vCPUs (AMD EPYC).", "PBEsol+U single point, 4 runs (24 atoms, spin-polarised): from 11 s (30 k-points, light settings) to 15 s (45 k-points) on 4 vCPUs, summing to 53 s.", "PBEsol+U single point (24 atoms, 196 k-points, spin-polarised): 10 s on 16 vCPUs (AMD EPYC).", "PBEsol+U search for the lowest filling of the orbitals, 2 runs (24 atoms, 12 k-points, spin-polarised, light settings): 9 to 50 s each on 4 vCPUs.", "PBEsol+U single point with band energies, 2 runs (24 atoms, 196 k-points, spin-polarised): 17 s (bands at 15 k-points) and 26 s (bands at 80 k-points) on 16 vCPUs (Intel Xeon).", "PBEsol+U DFPT permittivity and Born charges with their ground state (24 atoms, 12 k-points, spin-polarised): 44 s on 16 vCPUs (AMD EPYC).", "PBEsol+U DFPT permittivity and Born charges with their ground state (24 atoms, 75 k-points, further k-points of its own for the field's response, spin-polarised): 2.3 min on 16 vCPUs (Intel Xeon).", "Together these used 7.3 vCPU-hours."]}}